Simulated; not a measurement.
{"formula": "HoZn3", "space_group": "Pnma", "property": "surface energy and work function", "of": {"face": "(0 0 1)", "termination": "Ho, with Zn at 0.15 Å beneath it as cut"}, "method": {"name": "r²SCAN on a slab", "program": "our DFT code", "known_error": "In our r²SCAN tests, work functions were 0.2 eV too low on average and up to 0.7 (37 faces of 16 crystals), and five elements' mean surface energies within 21% of measurement; compounds' are untested."}, "notes": ["The surface stress is rough: in our test on one face of a metal, it went from 0.8 to 1.9 N/m with the mesh and the thickness.", "The cut breaks 35.1 Ho–Zn (2.95 to 3.39 Å) and 7.0 Zn–Zn (2.59 Å) bonds per nm², for the two new faces together.", "The slab is bare and stoichiometric. A learned potential (PET-OMat) chose its cut and starting positions, from which r²SCAN relaxed it. A reconstruction may have been missed, and no other thickness was tried.", "The remaining notes are on the crystal's structure and ground state.", "Ho is calculated as trivalent, with its 4f electrons held in the core, so their moment and levels are left out. Its PAW file is pslibrary's, regenerated with an added f projector that was set by agreement with VASP."], "caution": "The crystal's structure or ground state is in some doubt; see the notes after the results.", "structure": {"cell": {"a": 6.62, "b": 4.308, "c": 9.925}, "sites": [["Ho", "4c", 0.2198, 0.25, 0.1615], ["Zn", "4c", 0.0831, 0.25, 0.8534], ["Zn", "4c", 0.2795, 0.25, 0.4563], ["Zn", "4c", 0.4624, 0.25, 0.895]], "relaxed_in": "r²SCAN", "starting_structure": "a measured one from the Crystallography Open Database", "slab": {"atoms": 32, "thickness_A": 19.8, "surface_cell": {"a": 4.31, "b": 6.62, "gamma": 90.0}}}, "values": {"surface_energy_J_per_m2": 1.32, "work_function_eV": 3.27, "tensile_surface_stress_averaged_over_directions_N_per_m": 0.5, "outer_atoms_move_out_from_slab_middle_A": {"Ho": -0.09}}, "ground_state": {"method": "r²SCAN", "program": "our DFT code", "energy_above_hull_meV_per_atom": 0, "magnetic_order_without_4f_moments": "none"}, "notes_on_the_results": {"notes": ["The remaining notes are on the crystal's structure and ground state.", "Only estimates put some other structures of this formula higher, so one may still be lower. They rest partly on a stored DFT result in VASP's r²SCAN, shifted by a fit to the scale of our DFT code's r²SCAN, and partly on a structure that a learned potential relaxed, and DFT didn't."]}, "run_times": {"this_property": ["The learned potential PET-OMat, first guess at the structure, which DFT may not use (16 atoms): 10 s on 4 vCPUs (AMD EPYC).", "The learned potential PET-OMat, screening and relaxations of candidate slabs, 3 runs (at most 112 atoms): from 1.7 min (1 face) to 5.9 min (14 faces) on 16 vCPUs (AMD EPYC), summing to 9.3 min.", "Our DFT code, r²SCAN relaxation in a fixed cell, 6 runs (cell with vacuum): from 24 s (32 atoms, 36 k-points, 4 steps) to 2.1 min (64 atoms, 20 k-points, 5 steps) on 16 vCPUs (AMD EPYC), summing to 5.2 min.", "Our DFT code, r²SCAN single point, 10 runs: from 20 s (16 atoms, 819 k-points) to 2.7 min (64 atoms, 42 k-points, cell with vacuum) on 16 vCPUs (AMD EPYC), summing to 8.0 min.", "Together these used 6.0 vCPU-hours.", "These runs were for 6 cuts of its faces together."]}}